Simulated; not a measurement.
{"formula": "C4H17N2O12P3Zn2", "space_group": "Pc", "property": "relaxed structure and formation energy", "method": {"name": "r²SCAN+rVV10", "program": "dft", "known_error": "On molecular and organic crystals with hydrogen in our tests, none with a Hubbard U, it put 14 formation energies 0.1 eV per atom below their measured enthalpies, and made volumes 5% too small, on average. Its competing phases and elements may have used any of our builds. Put on one zero, their energies agreed within 0.13 meV per atom in nine of ten, but about one magnetic run in fifty ended in another state."}, "notes": ["DFT took every step of the relaxation. No distortion of lower symmetry was looked for, except any that an order of spins or orbitals brings, so the crystal may be unstable against one.", "The hull is built from a list of measured and predicted phases of these elements, in the same method. Most of those were relaxed by a learned potential and then loosely by DFT, which in a few left the potential's cell as it was.", "The formation energy leaves out zero-point energy, which matters with so much hydrogen, and in our tests those of compounds rich in N–H bonds lay 0.06 to 0.19 eV per atom below their measured enthalpies.", "An organic compound can lie far above the hull and still keep, since its bonds change only over high barriers.", "The groups are judged by their atoms' distances, and leave out bonds to metals.", "A label such as N1 counts that element's sites, in the structure's order.", "The formation energy is relative to N₂ molecules, H₂ molecules, hcp Zn, graphite, black P (measured enthalpies usually start from red P or else from white P, which lies higher) and O₂ molecules.", "The gap in r²SCAN+rVV10 is typically 20 to 30% too narrow, by our tests."], "caution": "Some of these results are doubtful; see the notes after them.", "structure": {"cell": {"a": 11.808, "b": 5.034, "c": 15.522, "beta": 129.05}, "sites": [["N", "2a", -0.0049, 0.0183, -0.0005], ["N", "2a", 0.4987, 0.2514, 0.6627], ["H", "2a", 0.0285, 0.0422, 0.576], ["H", "2a", 0.0109, 0.297, 0.2694], ["H", "2a", 0.0809, 0.0153, 0.9157], ["H", "2a", 0.1963, 0.3554, 0.5671], ["H", "2a", 0.1644, 0.2431, 0.0267], ["H", "2a", 0.2927, 0.0987, 0.6653], ["H", "2a", 0.3053, 0.2853, 0.2864], ["H", "2a", 0.3214, 0.2793, 0.4924], ["H", "2a", 0.3731, -0.0453, 0.5476], ["H", "2a", 0.4958, 0.4397, 0.6887], ["H", "2a", 0.5347, 0.1179, 0.7258], ["H", "2a", 0.5743, 0.2545, 0.6499], ["H", "2a", 0.6797, 0.2244, 0.2823], ["H", "2a", 0.8101, 0.2272, 0.9542], ["H", "2a", 0.9738, 0.4176, 0.0264], ["H", "2a", 0.9256, 0.1258, 0.4431], ["H", "2a", 0.8781, 0.3265, 0.8839], ["Zn", "2a", 0.4789, 0.1799, 0.9263], ["Zn", "2a", 0.8366, 0.208, 0.6241], ["C", "2a", 0.1224, 0.0415, 0.0009], ["C", "2a", 0.2418, 0.1567, 0.5798], ["C", "2a", 0.3551, 0.1556, 0.5625], ["C", "2a", 0.9078, 0.2669, 0.9633], ["P", "2a", 0.1573, 0.4295, 0.7745], ["P", "2a", 0.5756, 0.3159, 0.3728], ["P", "2a", 0.7423, 0.2845, 0.1784], ["O", "2a", 0.0341, 0.269, 0.6753], ["O", "2a", 0.0979, 0.4106, 0.3258], ["O", "2a", 0.2055, 0.3672, 0.2262], ["O", "2a", 0.2834, 0.269, 0.8686], ["O", "2a", 0.4598, 0.1859, 0.3774], ["O", "2a", 0.543, 0.2435, 0.2625], ["O", "2a", 0.5649, 0.3814, 0.877], ["O", "2a", 0.5922, 0.1753, 0.0855], ["O", "2a", 0.7284, 0.2112, 0.4675], ["O", "2a", 0.751, 0.4126, 0.6748], ["O", "2a", 0.7747, 0.2086, 0.2906], ["O", "2a", 0.863, 0.1541, 0.1817]], "relaxed_in": "r²SCAN+rVV10", "before_relaxation": {"source": "a measured one from the Crystallography Open Database", "space_group": "Pc", "cell": {"a": 11.892, "b": 5.132, "c": 15.859, "beta": 129.81}, "sites": [["N", "2a", 0, 0.0026, 0], ["N", "2a", 0.4992, 0.2361, 0.6661], ["H", "2a", 0.025, 0.0477, 0.5644], ["H", "2a", 0.0323, 0.3156, 0.2761], ["H", "2a", 0.1089, 0.0386, 0.9406], ["H", "2a", 0.1753, 0.3597, 0.5369], ["H", "2a", 0.1896, 0.1785, 0.0539], ["H", "2a", 0.2777, 0.1962, 0.6452], ["H", "2a", 0.2846, 0.306, 0.2784], ["H", "2a", 0.3345, 0.3548, 0.5129], ["H", "2a", 0.3485, 0.0507, 0.5242], ["H", "2a", 0.5037, 0.3821, 0.6984], ["H", "2a", 0.5177, 0.1001, 0.7081], ["H", "2a", 0.5651, 0.2423, 0.6565], ["H", "2a", 0.6991, 0.2251, 0.2792], ["H", "2a", 0.817, 0.2221, 0.9001], ["H", "2a", 0.9174, 0.3139, 0.0227], ["H", "2a", 0.9416, 0.1214, 0.4501], ["H", "2a", 0.9605, 0.379, 0.9501], ["Zn", "2a", 0.481, 0.1852, 0.928], ["Zn", "2a", 0.8364, 0.205, 0.6262], ["C", "2a", 0.1366, 0.022, 0.0127], ["C", "2a", 0.2328, 0.2013, 0.5682], ["C", "2a", 0.3524, 0.2094, 0.5592], ["C", "2a", 0.9163, 0.2516, 0.9651], ["P", "2a", 0.1581, 0.4312, 0.775], ["P", "2a", 0.577, 0.3071, 0.3752], ["P", "2a", 0.7425, 0.2842, 0.1784], ["O", "2a", 0.0334, 0.2757, 0.6768], ["O", "2a", 0.1018, 0.4058, 0.3244], ["O", "2a", 0.2072, 0.3752, 0.2277], ["O", "2a", 0.2832, 0.2732, 0.8686], ["O", "2a", 0.4596, 0.1673, 0.3719], ["O", "2a", 0.551, 0.2508, 0.2682], ["O", "2a", 0.5623, 0.3993, 0.8803], ["O", "2a", 0.5918, 0.1748, 0.0845], ["O", "2a", 0.728, 0.2051, 0.47], ["O", "2a", 0.7495, 0.4217, 0.6703], ["O", "2a", 0.7754, 0.22, 0.2886], ["O", "2a", 0.8634, 0.1484, 0.1841]]}}, "values": {"formation_energy_eV_per_atom": -1.144, "energy_above_hull_meV_per_atom": 43, "cohesive_energy_eV_per_atom": 4.35, "band_gap_eV": 5.3, "gap_is_direct": false, "least_direct_gap_eV": 5.36, "density_g_per_cm3": 2.36, "volume_Å3_per_atom": 8.96, "magnetic_order": "none", "covalent_groups_of_non_metals_per_formula_unit": {"C4H14N2": 1, "H2PO4": 1, "HPO4": 1, "PO4": 1}, "dimensions_of_bonding": 2, "is_polar": true, "nearest_neighbours_Å": {"H–O": 1.01, "N–H": 1.03, "H–C": 1.09, "P–O": 1.5, "Zn–O": 1.9}, "neighbours": {"N1": "2 H at 1.03 Å (107° apart) and 2 C at 1.49 Å (C–N–C 113°)", "N2": "3 H (2 at 1.03 and 1 at 1.04 Å) and 1 C at 1.48 Å", "H1, H10, H11 and H16": "1 N at 1.03 to 1.04 Å, facing 1 O at 1.83 to 1.91 Å (N–H···O 145 to 165°)", "H2 and H7": "1 O at 1.01 to 1.02 Å, facing 1 O at 1.53 to 1.56 Å (O–H···O 172 to 175°)", "H3, H4, H5, H6, H8, H9, H14, H15 and H17": "1 C at 1.09 to 1.10 Å", "H12": "1 N at 1.03 Å, facing 1 O at 2.03 Å (N–H···O 152°)", "H13": "1 O at 1.05 Å, facing 1 O at 1.44 Å (O–H···O 176°)", "Zn1 and Zn2": "4 O at 1.90 to 1.97 Å [ZnO₄ tetrahedron, angles 99 to 123°]", "C1 and C3": "2 H at 1.09 Å (108 to 109° apart), 1 N at 1.48 to 1.49 Å and 1 C at 1.52 Å (N–C–C 111 to 112°)", "C2": "2 H at 1.09 and 1.10 Å (107° apart) and 2 C at 1.52 Å (C–C–C 109°)", "C4": "3 H at 1.09 Å and 1 N at 1.49 Å", "P1, P2 and P3": "4 O at 1.50 to 1.58 Å", "O1, O4, O7, O8, O9, O10 and O12": "1 P at 1.50 to 1.54 Å and 1 Zn at 1.90 to 1.97 Å (P–O–Zn 120 to 138°)", "O2, O3 and O11": "1 H at 1.01 to 1.05 Å and 1 P at 1.57 to 1.58 Å", "O5": "1 H at 1.53 Å (bonded to another atom), 1 P at 1.56 Å and 1 Zn at 1.95 Å (P–O–Zn 122°)", "O6": "1 H at 1.44 Å (bonded to another atom) and 1 P at 1.54 Å"}, "shortest_distances_of_other_pairs_Å": {"Zn–Zn": 3.84}, "lowest_mixture_of_other_formulas": [{"formula": "NH4H2PO4", "space_group": "Fdd2", "share_of_atoms": 0.35, "formation_energy_eV_per_atom": -1.296, "structure_is_from": "the Materials Project"}, {"formula": "NH4ZnPO4", "space_group": "P6_3", "share_of_atoms": 0.229, "formation_energy_eV_per_atom": -1.46}, {"formula": "CH4", "space_group": "I-43m", "share_of_atoms": 0.188, "formation_energy_eV_per_atom": -0.258, "structure_is_from": "the Materials Project"}, {"formula": "Zn7(HPO4)4(PO4)2", "space_group": "P-1", "share_of_atoms": 0.171, "formation_energy_eV_per_atom": -2.048, "structure_is_by_analogy": true}, {"formula": "C", "share_of_atoms": 0.062}], "energy_above_that_mixture_meV_per_atom": 43}, "measured": ["The calculation began from the structure of COD 2206189 (Logar et al., Acta Crystallographica E, 2005, doi:10.1107/S1600536805018908).", "Measured: volume 9.29 Å³/atom (295 K, diffraction)."], "notes_on_the_results": {"notes": ["Through its 4 O, each Zn shares corners with 4 P. Through its 4 O, P1 shares corners with 2 Zn. Through their 4 O, P2 and P3 each share corners with 3 Zn. That count leaves out N and C.", "The strongest bonds, judged by their lengths, form layers and separate C₄H₁₄N₂ groups, and the shortest contact between those is H–O at 1.44 Å. That joins two of one kind of part, and not parts of different kinds. Between atoms other than H it is O–O at 2.49 Å.", "Started from a learned potential's guess instead, DFT ends with 34 of the 80 atoms over 0.15 Å from the places that are given, by up to 1.23 Å for H. That is 42 meV lower for all 80 atoms together.", "No moments survive from a start with parallel spins.", "The band gap is indirect, from the zone-boundary point k = (0, 0.5, 0) to Γ. The least direct gap lies at Γ. Here k is in the reciprocal axes of the conventional cell."]}, "run_times": {"relaxation_and_ground_state": ["The learned potential PET-MAD, first guess at the structure, which DFT may not use (80 atoms): 36 s on 4 vCPUs (Intel Xeon).", "r²SCAN+rVV10 single point, 2 runs (80 atoms, 12 k-points, spin-polarised): 22 to 24 s each on 16 vCPUs (AMD EPYC).", "r²SCAN+rVV10 relaxation, 6 runs (80 atoms): from 25 s (12 k-points, 5 steps) to 56 s (12 k-points, 11 steps) on 16 vCPUs (AMD EPYC), summing to 3.8 min.", "r²SCAN+rVV10 single point with band energies, 2 runs (80 atoms, 16 k-points): 28 s (bands at 21 k-points) and 46 s (bands at 62 k-points) on 16 vCPUs (AMD EPYC).", "Together these used 96 vCPU-minutes."]}}